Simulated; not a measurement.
{"formula": "ScVP", "space_group": "P4/nmm", "property": "electric field gradients and quadrupole couplings", "method": {"name": "r²SCAN", "program": "dft", "known_error": "In our tests on 74 crystals, 83 quadrupole couplings of various elements lay typically 10% from the measured ones, and within 25% four times in five, though small ones can be far off."}, "notes": ["The gradients are for atoms at rest. Vzz is the tensor's principal value of largest size. A coupling is the size of eQVzz/h, for the isotope's tabulated quadrupole moment Q (Stone, IAEA, INDC(NDS)-0833, 2021)."], "caution": "Some of these results are doubtful; see the notes after them.", "values": {"sites": {"Sc": {"Vzz_1e21_V_per_m2": -1.63, "asymmetry": 0.0, "isotope": "45Sc", "quadrupole_coupling_size_MHz": 8.66, "highest_NQR_line_MHz": 1.86}, "V": {"Vzz_1e21_V_per_m2": 1.55, "asymmetry": 0.0, "Vzz_axis": "along c", "isotope": "51V", "quadrupole_coupling_size_MHz": 1.95, "highest_NQR_line_MHz": 0.418}, "P": {"Vzz_1e21_V_per_m2": 0.16, "asymmetry": 0.0}}}, "structure": {"origin_choice": 2, "cell": {"a": 3.618, "c": 6.997}, "sites": [["Sc", "2c", 0.25, 0.25, 0.3585], ["V", "2a", 0.75, 0.25, 0], ["P", "2c", 0.25, 0.25, 0.7558]], "relaxed_in": "r²SCAN", "starting_structure": "a calculated one from the Alexandria database"}, "ground_state": {"method": "r²SCAN", "program": "dft", "energy_above_hull_meV_per_atom": 0, "magnetic_order": "none"}, "notes_on_the_results": {"notes": ["By Löwdin's projections, V's d orbitals hold 4.08 electrons, and dxy + dx²−y² − (dxz + dyz)/2 − dz² is +0.12, with z along the axis of Vzz. These counts move charge from anions to cations, so they compare only between sites with like neighbours, and to about 0.03 electron. A positive imbalance makes Vzz more positive, but uneven p orbitals, which aren't counted, often outweigh it.", "At Sc and P, a coarser mesh of k-points may change the gradient by up to a quarter, or by 0.04 × 10²¹ V/m² where it is small.", "The remaining notes are on the crystal's structure and ground state.", "Learned potentials relaxed some other structures of this formula and put them higher, and DFT didn't calculate them, so one may still be lower."]}, "run_times": {"this_property": ["r²SCAN single point with electric field gradients (6 atoms, 4,096 k-points): 10 s on 16 vCPUs (AMD EPYC).", "r²SCAN single point with electric field gradients (6 atoms, 1,944 k-points): 14 s on 4 vCPUs (AMD EPYC).", "r²SCAN single point (6 atoms, 968 k-points): 11 s on 4 vCPUs (AMD EPYC).", "Together these used 4.3 vCPU-minutes."]}}